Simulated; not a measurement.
{"formula": "Sc2MgRu", "space_group": "P4/mmm", "property": "relaxed structure and formation energy", "method": {"name": "r²SCAN", "program": "dft", "known_error": "On alloys and other crystals with few anions or none in our tests, it missed measured formation enthalpies by 0.05 eV per atom and volumes by 1.5% on average. Its competing phases and elements may have used one too. Put on one zero, their energies agreed within 0.13 meV per atom in nine of ten, but about one magnetic run in fifty ended in another state."}, "notes": ["A learned potential took the relaxation's first steps, and DFT finished it. No distortion of lower symmetry was looked for, except any that an order of spins or orbitals brings, so the crystal may be unstable against one.", "The hull is built from a list of measured and predicted phases of these elements, in the same method. Most of those were relaxed by a learned potential and then loosely by DFT, which in a few left the potential's cell as it was.", "In our tests the cohesive energies of 22 transition metals missed by 0.4 eV per atom on average, and a compound carries its elements' errors in proportion.", "The states at the Fermi level are averaged over about 0.1 eV.", "The relaxed crystal is itself among the listed phases, one from the Materials Project."], "values": {"formation_energy_eV_per_atom": -0.425, "energy_above_hull_meV_per_atom": 0, "cohesive_energy_eV_per_atom": 4.44, "band_gap_eV": 0.0, "states_at_fermi_level_per_eV_per_atom": 0.41, "unenhanced_sommerfeld_coefficient_mJ_per_K2_per_mol_of_atoms": 0.96, "density_g_per_cm3": 4.42, "volume_Å3_per_atom": 20.24, "magnetic_order": "none", "dimensions_of_bonding": 3, "is_polar": false, "nearest_neighbours_Å": {"Sc–Ru": 2.75, "Mg–Mg": 3.24}, "neighbours": {"Sc": "4 Ru at 2.75 Å, 5 Sc (1 at 3.03 and 4 at 3.24 Å) and 4 Mg at 3.27 Å", "Mg": "4 Mg at 3.24 Å and 8 Sc at 3.27 Å [cuboctahedron]", "Ru": "8 Sc at 2.75 Å [cube]"}, "shortest_distances_of_other_pairs_Å": {"Ru–Ru": 3.24, "Mg–Ru": 3.84}, "lowest_mixture_of_other_formulas": [{"formula": "Sc2Mg2Ru", "space_group": "I4/mmm", "share_of_atoms": 0.625, "formation_energy_eV_per_atom": -0.347, "structure_is_from": "Alexandria"}, {"formula": "Sc2Ru", "space_group": "I4/mmm", "share_of_atoms": 0.375, "formation_energy_eV_per_atom": -0.506, "structure_is_from": "OQMD"}], "energy_above_that_mixture_meV_per_atom": -19}, "structure": {"cell": {"a": 3.245, "c": 7.689}, "sites": [["Sc", "2g", 0, 0, 0.3028], ["Mg", "1c", 0.5, 0.5, 0], ["Ru", "1d", 0.5, 0.5, 0.5]], "relaxed_in": "r²SCAN", "before_relaxation": {"source": "a calculated one from the Open Quantum Materials Database", "space_group": "P4/mmm", "cell": {"a": 3.235, "c": 7.706}, "sites": [["Sc", "2g", 0, 0, 0.3023], ["Mg", "1c", 0.5, 0.5, 0], ["Ru", "1d", 0.5, 0.5, 0.5]]}}, "notes_on_the_results": {"notes": ["The formation energy is relative to hcp Sc (ferromagnetic in r²SCAN, unlike the real metal; the moments lower it by about 40 meV per atom), hcp Mg and hcp Ru.", "Learned potentials relaxed some other structures of this formula and put them higher, and DFT didn't calculate them. The nearest is in space group Fm-3m, and is estimated to lie about 110 meV per atom higher.", "No lower state came from starting with parallel or opposed spins."]}, "run_times": {"relaxation_and_ground_state": ["The learned potential PET-MAD, first guess at the structure, which DFT may not use (4 atoms): 13 s on 4 vCPUs (AMD EPYC).", "r²SCAN single point, 11 runs: from 5 s (4 atoms, 384 k-points, light settings) to 24 s (8 atoms, 256 k-points, spin-polarised, light settings) on 4 vCPUs (AMD EPYC), summing to 2.0 min.", "r²SCAN relaxation (4 atoms, 486 k-points, 5 steps): 10 s on 4 vCPUs (AMD EPYC).", "r²SCAN relaxation (4 atoms, 2,400 k-points, 5 steps): 12 s on 16 vCPUs (AMD EPYC).", "r²SCAN single point with band energies (4 atoms, 576 k-points, bands at 228 k-points): 15 s on 4 vCPUs (AMD EPYC).", "Together these used 14 vCPU-minutes."]}}